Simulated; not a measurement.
{"formula": "TiCu4ZnAl2", "space_group": "P4/mmm", "property": "electric field gradients and quadrupole couplings", "method": {"name": "r²SCAN", "program": "dft", "known_error": "In our tests on 74 crystals, 83 quadrupole couplings of various elements lay typically 10% from the measured ones, and within 25% four times in five, though small ones can be far off."}, "notes": ["The gradients are for atoms at rest. Vzz is the tensor's principal value of largest size. A coupling is the size of eQVzz/h, for the isotope's tabulated quadrupole moment Q (Stone, IAEA, INDC(NDS)-0833, 2021). A site's number counts its element's sites in the structure's order.", "At Ti, Zn, Al1 and Al2, a coarser mesh of k-points may change the gradient by up to a quarter, or by 0.04 × 10²¹ V/m² where it is small."], "structure": {"cell": {"a": 4.028, "c": 6.484}, "sites": [["Ti", "1a", 0, 0, 0], ["Cu", "4i", 0, 0.5, 0.2599], ["Zn", "1d", 0.5, 0.5, 0.5], ["Al", "1b", 0, 0, 0.5], ["Al", "1c", 0.5, 0.5, 0]], "relaxed_in": "r²SCAN", "starting_structure": "a calculated one from the Open Quantum Materials Database"}, "values": {"sites": {"Ti": {"Vzz_1e21_V_per_m2": -0.22, "asymmetry": 0.0, "isotope": "49Ti", "quadrupole_coupling_size_MHz": 1.32, "highest_NQR_line_MHz": 0.283}, "Cu": {"Vzz_1e21_V_per_m2": -1.24, "asymmetry": 0.02, "Vzz_axis": "at right angles to c", "isotope": "63Cu", "quadrupole_coupling_size_MHz": 6.59, "highest_NQR_line_MHz": 3.29}, "Zn": {"Vzz_1e21_V_per_m2": 2.61, "asymmetry": 0.0, "isotope": "67Zn", "quadrupole_coupling_size_MHz": 7.7, "highest_NQR_line_MHz": 2.31}, "Al1": {"Vzz_1e21_V_per_m2": -1.32, "asymmetry": 0.0, "isotope": "27Al", "quadrupole_coupling_size_MHz": 4.69, "highest_NQR_line_MHz": 1.41}, "Al2": {"Vzz_1e21_V_per_m2": 2.07, "asymmetry": 0.0, "isotope": "27Al", "quadrupole_coupling_size_MHz": 7.34, "highest_NQR_line_MHz": 2.2}}}, "ground_state": {"method": "r²SCAN", "program": "dft", "energy_above_hull_meV_per_atom": 49, "magnetic_order": "none"}, "notes_on_the_results": {"notes": ["Among the atoms of Cu, Vzz lies along 2 different directions.", "By Löwdin's projections, Cu's d orbitals hold 9.73 electrons, and dxy + dx²−y² − (dxz + dyz)/2 − dz² is +0.01, with z along the axis of Vzz. These counts move charge from anions to cations, so they compare only between sites with like neighbours, and to about 0.03 electron. A positive imbalance makes Vzz more positive, but uneven p orbitals, which aren't counted, often outweigh it."]}, "run_times": {"this_property": ["r²SCAN single point with electric field gradients (8 atoms, 3,600 k-points): 15 s on 16 vCPUs (AMD EPYC).", "r²SCAN single point with electric field gradients (8 atoms, 1,694 k-points): 21 s on 4 vCPUs (AMD EPYC).", "r²SCAN single point (8 atoms, 864 k-points): 20 s on 4 vCPUs (Intel Xeon).", "Together these used 6.7 vCPU-minutes."]}}